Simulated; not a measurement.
{"formula": "Mg4RuPtGe2", "space_group": "P-6m2", "property": "orbital make-up of the electronic states", "method": {"name": "r²SCAN, with Löwdin's projections of the states", "program": "our DFT code", "known_error": "In our tests on 61 crystals, our DFT code and VASP agreed within 0.05 eV on a centre and 1 point on a share nine times in ten, but another choice of orbitals often changes a share by 10 to 60% of itself, and typically moves a centre by 0.1 eV, or by 0.3 for an early metal's d and 0.7 for a metal's p."}, "notes": ["Our DFT code projects the states on free atoms' orbitals, made orthogonal by Löwdin's method, and our own script averages over energy, so counts and shares are approximate.", "A shell's centre is the mean energy of the middle 80% of its filled states, over all its element's atoms, and its marks are the means around their 10% and 90% points. Its count includes its share of the bonds, so a formally empty shell has one too.", "Energies are from the Fermi level, and states are counted down to −12 eV, or −17 for Ge 4s and Ge 4p. A shell may have gaps between its marks, so its centre is a mean and needn't be a level. Weight in a distant band can pull a mark far out, and the centre too.", "Densities of states are of both spins, and are converged to about 5%, except beside narrow peaks and in dips. Those at the Fermi level are averaged over about 0.1 eV, so beside a steep edge they take in its tail.", "The rest of the states lies in shells that aren't named, such as most elements' outer s, or in no orbital, as between the atoms. Most metals' empty p shells aren't projected on, so their neighbours' counts and shares take in part of that weight.", "These states are calculated without spin–orbit coupling, which would split Pt 5d."], "values": {"filled_shells": {"Ru 4d": {"electrons_per_atom": 7.9, "centre_eV": -1.9, "lower_mark_eV": -4.0, "upper_mark_eV": -0.6}, "Pt 5d": {"electrons_per_atom": 9.2, "centre_eV": -4.16, "lower_mark_eV": -5.6, "upper_mark_eV": -2.3}, "Ge 4s": {"electrons_per_atom": 1.6, "centre_eV": -9.14, "lower_mark_eV": -10.6, "upper_mark_eV": -3.8}, "Ge 4p": {"electrons_per_atom": 3.5, "centre_eV": -3.41, "lower_mark_eV": -6.0, "upper_mark_eV": -0.6}}, "states_at_the_fermi_level_per_eV_per_atom": 0.21, "mean_states_per_eV_per_atom_in_ranges_from_the_fermi_level": {"−1.5 to 0 eV": 0.56, "−0.3 to 0 eV": 0.34, "0 to 0.3 eV": 0.18, "0 to 1.5 eV": 0.21}, "shares_at_the_fermi_level_percent": {"Ru 4d": 34, "Ge 4p": 33, "Pt 5d": 6, "Ge 4s": 4, "the rest": 22}, "states_at_the_fermi_level_per_eV_per_atom_of_its_element": {"Ru 4d": 0.57, "Pt 5d": 0.11, "Ge 4s": 0.037, "Ge 4p": 0.28}}, "structure": {"cell": {"a": 4.291, "c": 8.813}, "sites": [["Mg", "2g", 0, 0, 0.3302], ["Mg", "2h", "1/3", "2/3", 0.1648], ["Ru", "1a", 0, 0, 0], ["Pt", "1d", "1/3", "2/3", 0.5], ["Ge", "1e", "2/3", "1/3", 0], ["Ge", "1f", "2/3", "1/3", 0.5]], "relaxed_in": "r²SCAN", "starting_structure": "a calculated one from the Open Quantum Materials Database"}, "ground_state": {"method": "r²SCAN", "program": "our DFT code", "energy_above_hull_meV_per_atom": 44, "magnetic_order": "none"}, "notes_on_the_results": {"notes": ["Within 1.5 eV of the Fermi level the density of states, per eV and atom and averaged over about 0.1 eV, is highest (0.99) at the lower end of that range. Within 1.5 eV of the Fermi level it is lowest (0.18) at +0.20 eV."]}, "run_times": {"this_property": ["Our DFT code, r²SCAN single point with density of states (8 atoms, 400 k-points, 2,592-point k-mesh for the density of states): 54 s on 4 vCPUs (AMD EPYC)."]}}